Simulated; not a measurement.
{"formula": "Ag2Al2GeS6", "space_group": "C2/m", "property": "spin–orbit splittings at the band edges", "method": {"name": "r²SCAN with spin–orbit coupling", "program": "dft", "known_error": "In our tests on 11 semiconductors with no atom heavier than tellurium, r²SCAN's split-off energies were typically 5% under the measured ones (in Carrier and Wei, arXiv:cond-mat/0403409), while its gaps are usually too narrow, and its spin splittings have had only one test against measurement (Sakano et al., arXiv:1205.3005)."}, "notes": ["The bands, and so the gap, were made self-consistent with spin–orbit coupling, with no atom moved.", "The crystal has an inversion, which with time reversal keeps every level twofold, so no band's spins are split.", "Coordinates of k are in the reciprocal axes of the conventional cell.", "The remaining notes are on the crystal's structure and ground state.", "r²SCAN puts Cu's and Ag's filled d levels too high, so such a compound's gap is typically 0.6 to 1.1 eV too narrow, and can close."], "values": {"r²SCAN_gap_without_the_coupling_eV": 1.56, "r²SCAN_gap_with_the_coupling_eV": 1.55, "valence_top_at": "near k = (0.31, 0.01, 0.16)", "conduction_bottom_at": "near k = (0.33, 1, −0.25)", "valence_spin_splitting_meV": 0, "valence_spin_splitting_coefficient_α_eV_Å": 0, "conduction_spin_splitting_meV": 0, "conduction_spin_splitting_coefficient_α_eV_Å": 0}, "structure": {"cell": {"a": 6.09, "b": 10.412, "c": 7.04, "beta": 91.56}, "sites": [["Ag", "4g", 0, 0.1602, 0], ["Al", "4h", 0, 0.3396, 0.5], ["Ge", "2c", 0, 0, 0.5], ["S", "4i", 0.3322, 0, 0.6902], ["S", "8j", 0.1578, 0.1677, 0.3129]], "relaxed_in": "r²SCAN", "starting_structure": "a calculated one from the Alexandria database"}, "ground_state": {"method": "r²SCAN", "program": "dft", "energy_above_hull_meV_per_atom": 98, "magnetic_order": "none"}, "notes_on_the_results": {"notes": ["Without the coupling, neither edge is a threefold level that lies clear of the other bands, so no split-off energy is given."]}, "run_times": {"this_property": ["r²SCAN+SOC single point with band energies (11 atoms, 48 k-points, with a search for the band edges over many further k-points): 11 s on 16 vCPUs (AMD EPYC)."]}}